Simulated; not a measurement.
{"formula": "BaMg8Zn4", "space_group": "I4/mmm", "property": "Bader charges", "method": {"name": "r²SCAN, with Bader's analysis of the density", "program": "our DFT code", "known_error": "In our tests on over 100 crystals, our DFT code's and VASP's mean charges of an element differed by 0.01 e in the median, and by about 0.3 e at most, in perchlorates, where our DFT code's match a calculation with all the electrons."}, "notes": ["A Bader charge is not an oxidation state: in a salt it's usually smaller, and in an alloy it also counts how the atoms share the space.", "Our own script averages the atoms' charges, and gives any maximum of the density on a bond between two like atoms of a non-metal or metalloid to those atoms.", "Electrons between the atoms, as in an electride, count as an atom's unless the density has a maximum there."], "caution": "Some of these results are doubtful; see the notes after them.", "values": {"mean_charges_e": {"Ba": 0.91, "Mg": null, "Zn": -2.18}, "mean_basin_volumes_Å3": {"Ba": 28.9, "Mg": 11.3, "Zn": 37.1}, "electrons_outside_the_atoms_per_formula_unit": null}, "structure": {"cell": {"a": 10.011, "c": 5.53}, "sites": [["Ba", "2a", 0, 0, 0], ["Mg", "8i", 0.3521, 0, 0], ["Mg", "8j", 0.2786, 0.5, 0], ["Zn", "8f", 0.25, 0.25, 0.25]], "relaxed_in": "r²SCAN", "starting_structure": "a calculated one from the Alexandria database"}, "ground_state": {"method": "r²SCAN", "program": "our DFT code", "energy_above_hull_meV_per_atom": 27, "magnetic_order": "none"}, "notes_on_the_results": {"notes": ["The density has maxima away from the nuclei, whose 0.95 electrons per formula unit belong to no atom.", "Some are so faint that a small change of the density could remove them. Mg has +1.10 e with them and about +0.98 without, so its charge is not settled.", "The basins leave out 3% of the cell, where the density is under 0.001 electrons per bohr³ or belongs to no atom."]}, "run_times": {"this_property": ["Our DFT code, r²SCAN single point with Bader charges (13 atoms, 320 k-points): 33 s on 4 vCPUs (AMD EPYC)."]}}